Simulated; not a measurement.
{"formula": "NiO", "space_group": "Fm-3m", "property": "surface energy and band edges", "of": {"face": "(1 0 0)", "termination": "NiO, with NiO at 2.09 Å beneath it as cut"}, "method": {"name": "r²SCAN+U (U = 2.4 eV on Ni) on a slab, with HSE06 for the band edges that are marked so", "program": "dft", "known_error": "Magnets with a gap are untested, and on ten faces of other crystals ionisation energies were on average 0.8 eV too low in r²SCAN and 0.4 eV off in HSE06, and up to 1.7 and 1.1 too low. No slab in those tests had a U."}, "notes": ["The slab was started in the crystal's magnetic order, and no other was tried at the face.", "The band edges are the crystal's own, and leave out the face's states in the gap.", "The moments are sizes, for each element's outermost atoms, however deep those lie. Each is within a sphere whose radius is about 0.4 of its atom's shortest bond, so a change in that bond at the face changes the value by that alone.", "The cut breaks 22.9 Ni–O (2.09 Å) bonds per nm², for the two new faces together.", "With a U, the d or f electrons at a face may have several states, and no other was sought.", "The slab is bare and stoichiometric. A learned potential (PET-OMat) chose its cut and starting positions, from which r²SCAN+U relaxed it, with its middle held. A reconstruction may have been missed.", "The remaining notes are on the crystal's structure and ground state.", "In our tests on oxides of divalent Mn or Ni, the gap in r²SCAN with a U was mostly too narrow, by up to 1.8 eV.", "r²SCAN+U can choose the wrong magnetic order, or give one to a crystal that really has none."], "caution": "The crystal's structure or ground state is in some doubt; see the notes after the results.", "structure": {"cell": {"a": 4.183}, "sites": [["Ni", "4a", 0, 0, 0], ["O", "4b", 0.5, 0.5, 0.5]], "relaxed_in": "r²SCAN+U (U = 2.4 eV on Ni)", "starting_structure": "a measured one from the Crystallography Open Database", "slab": {"atoms": 36, "thickness_A": 18.8, "surface_cell": {"a": 2.96, "b": 5.91, "gamma": 90.0}}}, "values": {"surface_energy_J_per_m2": 1.14, "ionisation_energy_eV": 5.29, "electron_affinity_eV": 1.85, "ionisation_energy_hse06_eV": 5.75, "electron_affinity_hse06_eV": 1.28, "gap_at_face_eV": 2.95, "empty_surface_states_below_conduction_bottom_eV": 0.49, "tensile_surface_stress_averaged_over_directions_N_per_m": 3.6, "outer_atoms_move_out_from_slab_middle_A": {"O": -0.01, "Ni": -0.03}, "moment_within_spheres_of_topmost_atoms_μB": {"Ni": 1.65}, "their_moment_within_spheres_in_the_crystal_μB": {"Ni": 1.66}}, "measured": ["Measured on NiO (Fm-3m): electron affinity 1.8 eV (given as conduction band level).", "Measured on NiO (Fm-3m): ionisation energy 5.4 eV."], "ground_state": {"method": "r²SCAN+U", "program": "dft", "energy_above_hull_meV_per_atom": 0, "magnetic_order": "antiferromagnetic"}, "notes_on_the_results": {"notes": ["The remaining notes are on the crystal's structure and ground state.", "The lowest calculated mixture of competing phases rests on the fitted energy of Ni, with which that metal's compounds are usually off by 0.1 eV for each of its atoms, and seldom by over 0.3. Alloys and other metal-rich compounds of Ni are left out in r²SCAN+U, and one of them might lower the mixture."]}, "run_times": {"this_property": ["The learned potential PET-OMat, first guess at the structure, which DFT may not use (4 atoms): 9 s on 4 vCPUs (AMD EPYC).", "The learned potential PET-OMat, screening and relaxations of candidate slabs, 3 runs (at most 96 atoms): from 16 s (1 face) to 35 s (7 faces) on 16 vCPUs, summing to 79 s.", "r²SCAN+U relaxation in a fixed cell, 6 runs (spin-polarised, cell with vacuum): from 47 s (28 atoms, 16 k-points, 4 steps) to 4.1 min (68 atoms, 12 k-points, 4 steps) on 16 vCPUs, summing to 13 min.", "r²SCAN+U single point, 7 runs (spin-polarised, cell with vacuum): from 48 s (28 atoms, 16 k-points) to 3.1 min (68 atoms, 12 k-points) on 16 vCPUs, summing to 11 min.", "r²SCAN+U single point, 5 runs (spin-polarised): from 8 s (4 atoms, 272 k-points) to 65 s (28 atoms, 9 k-points, cell with vacuum) on 4 vCPUs, summing to 2.5 min.", "r²SCAN+U single point with band energies, 3 runs (spin-polarised, cell with vacuum): from 98 s (36 atoms, 28 k-points, bands at 43 k-points) to 6.1 min (68 atoms, 12 k-points, bands at 29 k-points) on 16 vCPUs, summing to 10 min.", "r²SCAN+U single point with band energies (4 atoms, 196 k-points, bands at 1 k-point, spin-polarised): 3 s on 4 vCPUs (Intel Xeon).", "HSE06 single point with band energies (4 atoms, 196 k-points, bands at 4 k-points, spin-polarised): 20 s on 16 vCPUs (Intel Xeon).", "HSE06 single point, 3 runs (spin-polarised, cell with vacuum): from 7.7 min (24 atoms, 15 k-points) to 18 min (44 atoms, 6 k-points) on 16 vCPUs, summing to 34 min.", "Together these used 19 vCPU-hours.", "These runs were for 3 cuts of its faces together."]}}